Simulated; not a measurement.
{"fragment": "Cl", "formula": "Cl", "covered_by": "I*, 7 in the cell, or 5.6 a nm²", "face": "tetragonal MoSi₂(112)", "about": "Part of a network of reactions for the thermal atomic layer deposition of MoSi2 on itself. The slab was cut from the crystal at rev-vdW-DF2's lattice (a = 3.215, c = 7.867 Å), and is 8.3 Å thick, with its lowest 57% of atoms held and Si outermost. In rev-vdW-DF2 it had the lowest surface energy of 19 endings of 9 low-index faces that aren't polar, each in its smallest cell, at chemical potentials midway between those of the film's equilibria with its two neighbouring solids. In rev-vdW-DF2's tests of this slab with Cl, CO and an adatom, a finer k-mesh than the energies' moved an energy of adsorption by up to 0.02 eV (1.8%), a wider cell (where the site was the same) by 0.03 eV (2.3%), and more held layers by 0.09 eV (7.4%), where the percentages are of those energies' mean size. Its outer atoms shift off their symmetric places, in patterns that lie within 0.02 eV a cell of one another. The film is taken to be this form of the crystal, though it may grow in another, or be amorphous.", "method": "Plane-wave PAW DFT in our DFT code. rev-vdW-DF2 made the structures and vibrations, from starts that learned potentials proposed, and r²SCAN+rVV10, optB88-vdW and RPBE are single points on those structures. optB88-vdW is close kin to rev-vdW-DF2, so their agreement shows little. RPBE has no dispersion, so it binds large fragments too weakly, to the slab and to each other. A star marks what is adsorbed. Energies are electronic, with no zero-point energy unless they say so. PET-MAD ran with D3 dispersion. The slab is Mo24Si60, with its lowest 48 atoms held, in a cell of 1.24 nm² by 25 Å, with a dipole correction. Its k-mesh is 2×2 shifted for structures and 3×3 for energies, which are extrapolated from a Gaussian smearing of 0.2 eV. Each energy had a search for lower electronic states. rev-vdW-DF2's also tested for a magnet, and the other methods have spin only where it found one. In a bond or a structure the slab's atoms are marked (s) and the layer's (l), and z is from the slab's highest atom under the layer alone. Atoms count as bonded within 1.22 times the sum of their covalent radii plus 0.1 Å, and hollows of different stacking aren't told apart. Wavenumbers are with the slab held still, so by the reduced mass the stretch of a bond to one of its atoms is too low, by up to about half where that atom is much the lighter. The layer is held still too, so the stretch of a heavy atom's bond to one of its light atoms can be several times too low. The layer's copies are spectators, and whatever the equation names is added to them. Every structure has that same count, which stay whole on the slab but are arranged anew, and its energy is taken against the layer alone, as its own search arranged it, which needn't be the lowest way. What is added can squeeze the spectators into the rest of a small cell, which can cost more than on a wide face at this coverage. Only a metal atom that is added, bare or in a complex, may bond to spectators, and not if one of its ligands is their like. Any other bond to one counts as another species, and so as another step. Whether such a layer would form, or last at a process's temperature, isn't tested here.", "the_layer_alone_in_rev-vdW-DF2": {"copies_by_their_bonds": {"I to 1 Si": 6, "I to 1 Mo and 2 Si": 1}, "it_rebuilds_the_face": "It moves atoms of the slab by up to about 1.0 Å."}, "known_errors": ["Against 9 binding energies of H, O and small molecules on Ru, Rh and Ir, derived from measurements, the mean absolute error was 0.33 eV (29% of the mean size) in rev-vdW-DF2, 0.49 (43%) in r²SCAN+rVV10, 0.33 (29%) in optB88-vdW and 0.29 (25%) in RPBE. In rev-vdW-DF2, all of them were too strong. RPBE's error is mostly that of NH₃ and two alkanes, which it binds too weakly or not at all. In rev-vdW-DF2, 7 differences between them of over 0.2 eV (0.61 on average) were 25% off, and 100% had the right sign. So rev-vdW-DF2 missed our pass mark (0.2 eV and 25%, with differences under 50% off and 85% right in sign). Trends between faces are barely tested. No measured case had a halogen, a precursor or a large ligand, or was on Mo or a compound.", "That check is of clean faces. Among spectators only two values were checked, water's binding among O on Ru and CO's barrier to burning among O on Rh (with 0.44 of a layer, against the measured 0.5), and the mean absolute error was 0.18 eV (20% of the mean size) in rev-vdW-DF2, 0.33 (37%) in r²SCAN+rVV10, 0.18 (21%) in optB88-vdW and 0.27 (30%) in RPBE. These are too few for a pass.", "A lower arrangement may exist. A fragment that is no step's reactant has seldom had such a start.", "Of 161 random states and tops on covered faces, a search twice as long from another seed found one lower by over 0.1 eV for 29 (18%), by 1.12 eV at most, and only a higher one for 25. It found one for 1 of the 2 that had none.", "In 14 random cases with no spin in the narrower cells, VASP's r²SCAN+rVV10 gave the saddles' heights over their two ends within 0.008 eV of this program's on average (1.0% of their mean size), and 0.04 eV at worst."], "search": "The learned potential PET-MAD relaxed 124 starts, and then 64 changes to the lowest. Some were set aside, as one of the slab's atoms left its site (25 starts); it bonded to a spectator (10 starts). Another learned potential relaxed the lowest again. DFT relaxed 5 of the proposed structures.", "reaction": "Cl(g) → Cl*", "its_energy_eV": {"covered": {"rev-vdW-DF2": -3.01, "r²SCAN+rVV10": -3.11, "optB88-vdW": -2.97, "RPBE": -2.17, "range": "0.94 eV, 33% of their mean size (0.14 eV without RPBE)", "signs": "agree"}, "clean": {"rev-vdW-DF2": -3.78, "r²SCAN+rVV10": -3.88, "optB88-vdW": -3.77, "RPBE": -3.45}}, "rise_from_the_clean_face_eV": {"rev-vdW-DF2": 0.77, "r²SCAN+rVV10": 0.77, "optB88-vdW": 0.8, "RPBE": 1.28, "range": "0.51 eV, 56% of their mean size (0.03 eV without RPBE)", "signs": "agree"}, "in_rev-vdW-DF2": {"bonded": "Cl to 1 Si", "bonded_on_the_clean_face": "Cl to 1 Si", "bonds_to_the_slab_Å": {"Cl1–Si(s)": [2.1]}, "bader_charge_e": -0.74, "work_function_eV": {"the_layer_alone": 5.22, "with_it": 5.16}, "to_the_nearest_spectators_Å": ["Cl1–I(l) 3.60", "Cl1–I(l) 3.62", "Cl1–I(l) 3.66"], "structure_Å": "Cl1 0.00 0.00 1.87; Si(s) 0.27 0.02 -0.21; I(l) -2.46 2.52 1.12; I(l) -0.20 -3.59 2.29; I(l) -3.58 -0.62 2.28"}, "notes_on_the_results": {"doubts": ["Cl*, with the layer, moves an atom of the slab by about 0.87 Å, so it doesn't simply lie on the face as that was cut."]}, "run_times": ["a search for a fragment's layers with the learned potential PET-MAD (102 atoms): 2,400 s on 16 vCPUs (AMD EPYC).", "anneals by molecular dynamics, and relaxations with a learned potential, and not DFT (91 atoms): 99 s on one shared H100.", "relaxations with a learned potential, and not DFT, 2 runs (91 to 92 atoms): 1 to 2 s each on one shared H100.", "rev-vdW-DF2 relaxation of a slab in our DFT code, 10 runs (91 to 92 atoms): 52 to 346 s each on 16 vCPUs (AMD EPYC, Intel Xeon).", "rev-vdW-DF2 single point on a slab in our DFT code, with a search for lower electronic states, 3 runs (91 to 92 atoms): 75 to 299 s each on 16 vCPUs (AMD EPYC, Intel Xeon).", "a search for a fragment's poses with the learned potential PET-MAD (85 atoms): 50 s on 16 vCPUs (AMD EPYC).", "a search for a fragment's poses among spectators with the learned potential PET-MAD (92 atoms): 441 s on 16 vCPUs (Intel Xeon).", "r²SCAN+rVV10 single point on a slab in our DFT code, with a search for lower electronic states, 2 runs (91 to 92 atoms): 192 to 349 s each on 16 vCPUs (AMD EPYC, Intel Xeon).", "optB88-vdW single point on a slab in our DFT code, with a search for lower electronic states, 2 runs (91 to 92 atoms): 45 to 60 s each on 16 vCPUs (AMD EPYC).", "RPBE single point on a slab in our DFT code, with a search for lower electronic states, 2 runs (91 to 92 atoms): 34 to 61 s each on 16 vCPUs (AMD EPYC).", "rev-vdW-DF2 force constants of an adsorbate by finite differences in our DFT code (92 atoms): 196 s on 16 vCPUs (Intel Xeon)."]}